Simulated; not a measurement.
{"formula": "SrIrPdGaSn", "space_group": "P4/nmm", "property": "Mössbauer parameters", "of": {"nucleus": "119Sn"}, "method": {"name": "r²SCAN", "program": "dft", "known_error": "In our tests its isomer shifts missed 27 measured ones by 0.12 mm/s on average, and its splittings were typically a quarter off, and too large for tin(II)."}, "notes": ["The parameters are for atoms at rest. Velocities are for the γ ray of 23.87 keV. The splitting has the sign of eQVzz, for the excited level's tabulated quadrupole moment Q of −132 mb (Stone, IAEA, INDC(NDS)-0833, 2021).", "The isomer shift is against CaSnO₃ or SnO₂, from the density at the nucleus by a straight line that is fitted to the measured shifts of 27 sites. How well it ranks similar crystals hasn't been tested.", "Spin–orbit coupling is left out, which can move the gradients at and beside Ir and Sn. In our tests it moved some heavy elements' by next to nothing, and Bi's in Bi₂Se₃ by over half."], "structure": {"origin_choice": 2, "cell": {"a": 4.418, "c": 10.798}, "sites": [["Sr", "2c", 0.25, 0.25, 0.2525], ["Ir", "2a", 0.75, 0.25, 0], ["Pd", "2c", 0.25, 0.25, 0.6168], ["Ga", "2b", 0.75, 0.25, 0.5], ["Sn", "2c", 0.25, 0.25, 0.8677]], "relaxed_in": "r²SCAN", "starting_structure": "a calculated one from the Open Quantum Materials Database"}, "values": {"sites": {"Sn": {"isomer_shift_mm_per_s": 1.6, "quadrupole_splitting_mm_per_s": 0.1, "Vzz_1e21_V_per_m2": -1.24, "asymmetry": 0, "Vzz_axis": "along c (towards a neighbouring Pd)"}}}, "ground_state": {"method": "r²SCAN", "program": "dft", "energy_above_hull_meV_per_atom": 75, "magnetic_order": "none"}, "notes_on_the_results": {"notes": ["By Löwdin's projections, Sn's valence shell holds 1.30 s and 2.81 p electrons, of which the p orbital along the axis of Vzz holds 0.94 electrons, and the two across it 0.93 each on average. These counts move charge from anions to cations, so they compare only between sites with like neighbours, and to about 0.03 electron. In our tests an imbalance of under 0.2 electron followed the gradient poorly. In a few test crystals an s electron was worth about +3.6 mm/s of shift, and a p electron −0.4."]}, "run_times": {"this_property": ["r²SCAN single point with electric field gradients (10 atoms, 1,960 k-points): 9 s on 16 vCPUs (AMD EPYC).", "r²SCAN single point with electric field gradients (10 atoms, 864 k-points): 62 s on 4 vCPUs (Intel Xeon).", "r²SCAN single point (10 atoms, 384 k-points): 58 s on 4 vCPUs (Intel Xeon).", "Together these used 10 vCPU-minutes."]}}